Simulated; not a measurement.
{"formula": "Ta5Nb6Au", "space_group": "Immm", "property": "electric field gradients and quadrupole couplings", "method": {"name": "r²SCAN", "program": "dft", "known_error": "These runs use's own PAW data, which differ from the ground state's."}, "notes": ["The gradients are for atoms at rest. Vzz is the tensor's principal value of largest size. A coupling is the size of eQVzz/h, for the isotope's tabulated quadrupole moment Q (Stone, IAEA, INDC(NDS)-0833, 2021). A site's number counts its element's sites in the structure's order.", "Spin–orbit coupling is left out, which can move the gradients at and beside Ta and Au. In our tests it moved some heavy elements' by next to nothing, and Bi's in Bi₂Se₃ by over half."], "caution": "Some of these results are doubtful; see the notes after them.", "structure": {"cell": {"a": 4.731, "b": 6.587, "c": 13.793}, "sites": [["Ta", "2a", 0, 0, 0], ["Ta", "4i", 0, 0, 0.3333], ["Ta", "4j", 0.5, 0, 0.1661], ["Nb", "4h", 0, 0.2561, 0.5], ["Nb", "8l", 0, 0.2456, 0.1692], ["Au", "2d", 0.5, 0, 0.5]], "relaxed_in": "r²SCAN", "starting_structure": "a calculated one from the Alexandria database"}, "values": {"sites": {"Ta1": {"Vzz_1e21_V_per_m2": 32.9, "asymmetry": 0.13, "isotope": "181Ta", "quadrupole_coupling_size_MHz": 2520, "highest_NQR_line_MHz": 539}, "Ta2": {"Vzz_1e21_V_per_m2": -18.4, "asymmetry": 0.45, "isotope": "181Ta", "quadrupole_coupling_size_MHz": 1408, "highest_NQR_line_MHz": 295}, "Ta3": {"Vzz_1e21_V_per_m2": -2.47, "asymmetry": 0.87, "isotope": "181Ta", "quadrupole_coupling_size_MHz": 190, "highest_NQR_line_MHz": 37.3}, "Nb1": {"Vzz_1e21_V_per_m2": 1.53, "asymmetry": 0.2, "isotope": "93Nb", "quadrupole_coupling_size_MHz": 11.8, "highest_NQR_line_MHz": 1.96}, "Nb2": {"Vzz_1e21_V_per_m2": 1.62, "asymmetry": 0.71, "isotope": "93Nb", "quadrupole_coupling_size_MHz": 12.6, "highest_NQR_line_MHz": 2.01}, "Au": {"Vzz_1e21_V_per_m2": -2.51, "asymmetry": 0.94, "Vzz_axis": "along a", "isotope": "197Au", "quadrupole_coupling_size_MHz": 33.2, "highest_NQR_line_MHz": 18.9}}}, "ground_state": {"method": "r²SCAN", "program": "dft", "energy_above_hull_meV_per_atom": 31, "magnetic_order": "none"}, "notes_on_the_results": {"notes": ["At Au, a coarser mesh of k-points changes the gradient by 13%.", "By Löwdin's projections in the DFT code, Au's d orbitals hold 9.41 electrons, and dxy + dx²−y² − (dxz + dyz)/2 − dz² is −0.01, with z along the axis of Vzz. These counts move charge from anions to cations, so they compare only between sites with like neighbours, and to about 0.03 electron. A positive imbalance makes Vzz more positive, but uneven p orbitals, which aren't counted, often outweigh it.", "The gradient at Au is less sure than the known error says. Those of linear gold(I) were 11 to 38% too small, and those of square-planar gold(III) up to 1.9 mm/s off, most of all where the measured one is near zero.", "At Ta1, Ta2, Ta3, Nb1 and Nb2, a coarser mesh of k-points may change the gradient by up to a quarter, or by 0.04 × 10²¹ V/m² where it is small.", "Where the asymmetry is near 1, Vzz's sign and axis say little."]}, "run_times": {"this_property": ["r²SCAN single point with electric field gradients (12 atoms, 1,024 k-points): 3.1 min on 4 vCPUs (Intel Xeon).", "r²SCAN single point with electric field gradients on a coarser k-mesh as a check (12 atoms, 432 k-points): 68 s on 4 vCPUs (Intel Xeon).", "r²SCAN single point (12 atoms, 432 k-points): 13 s on 16 vCPUs (AMD EPYC).", "Together these used 20 vCPU-minutes."]}}